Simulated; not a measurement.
{"formula": "Li2IrO3", "space_group": "C2/m", "property": "the electronic and static permittivities, Born charges and optical vibrations at Γ", "method": {"name": "the dielectric response, starting from the crystal as relaxed in r²SCAN0", "program": "our DFT code", "run_in": "PBEsol+U", "as_run": ["A magnet's response isn't set up here in r²SCAN0, and r²SCAN gave no gap of 0.3 eV or more, so the crystal was relaxed again in PBEsol+U, with a U of 2.5 eV on Ir. Its cell is then 1.2% smaller, with the space group P-1, and its gap on the k-mesh is 0.56 eV."], "in_general": "Perturbation theory gives the electronic permittivity and, except in most magnets, the Born charges. Where it can't take the ground state's functional, another stands in. Harmonic vibrations give the ions' part. Against measurements, r²SCAN's electronic permittivity was typically 5% off (HSE06's 2%), at worst 31% high or 66% low, and the top frequency 3%. Across 120 crystals, r²SCAN's static permittivity was typically 4% off below 20, and 21% above. Our DFT code gives the electrons' response and force constants. A repeat uses VASP. Our own scripts take slopes where runs give only forces or Berry phases, impose symmetry and sum rules, find the modes, and apply Gonze and Lee's formulas.", "caveats": ["In our tests on other crystals, without a U, PBEsol's electronic permittivity was typically 10% above measurement, and more at narrow gaps.", "In our tests r²SCAN's ε∞ was 7% above measurement in GaAs, but 29% in Cu₂O, whose band edge has d states."]}, "caution": "Some of these results are doubtful; see the notes after them.", "structure": {"cell": {"a": 5.149, "b": 8.788, "c": 5.066, "beta": 110.13}, "sites": [["Li", "2a", 0, 0, 0], ["Li", "2d", 0, 0.5, 0.5], ["Li", "4g", 0, 0.3418, 0], ["Ir", "4h", 0, 0.1667, 0.5], ["O", "4i", 0.2358, 0, 0.7371], ["O", "8j", 0.2496, 0.1737, 0.2692]], "relaxed_in": "r²SCAN0", "starting_structure": "a calculated one from the Open Quantum Materials Database"}, "values": {"electronic_permittivity": 7.96, "static_permittivity": 23.8, "refractive_index": 2.822, "birefringence": 1.334, "lowest_optical_vibration_at_Γ_in_cm⁻¹": 110, "highest_vibration_at_Γ_without_the_longitudinal_shift_in_cm⁻¹": 673, "highest_vibration_at_Γ_with_the_longitudinal_shift_in_cm⁻¹": 708}, "notes_on_the_results": {"notes": ["A magnet's response isn't set up here in r²SCAN0, and r²SCAN gave no gap of 0.3 eV or more, so the crystal was relaxed again in PBEsol+U, with a U of 2.5 eV on Ir. Its cell is then 1.2% smaller, with the space group P-1, and its gap on the k-mesh is 0.56 eV. In our tests on other crystals, without a U, PBEsol's electronic permittivity was typically 10% above measurement, and more at narrow gaps.", "Our DFT code calculated the response to a field and the vibrations at Γ by perturbation theory in PBEsol+U, for the relaxed crystal.", "Electronic permittivity ε∞, with the ions held: principal values of 4.45, 7.57 and 11.86, with a mean of 7.96. Well below the gap and above the vibrations, the mean gives a refractive index of 2.822, and the birefringence is 1.334. In PBEsol+U, whose gaps are usually too narrow, the least direct gap is only 0.56 eV, so the index and the figures that follow from it may be too large. In our tests r²SCAN's ε∞ was 7% above measurement in GaAs, but 29% in Cu₂O, whose band edge has d states.", "Born charges in e, as means over directions, with their range over an element's sites: Li +1.10 to +1.38, Ir +2.67, O −2.05 to −1.11.", "Static permittivity, with the ions free and the cell held: principal values of 12.6, 20.8 and 38.1, with a mean of 23.8. Of the 15.9 that the ions add to the mean, 9.28 comes from the vibration at 110 cm⁻¹ (kinetic energy 95% Li). The polar vibrations' mean frequency, weighted by what each adds and taken over inverse squares, is 140 cm⁻¹.", "Optical vibrations at Γ, without the longitudinal shift, run from 110 to 673 cm⁻¹, and number 33. The lowest one's kinetic energy is 95% Li, and the highest one's 100% O. With the field that a long polar wave brings, the highest frequency in any direction is 708 cm⁻¹, and that vibration's kinetic energy is 82% O."], "on_the_method": {"caveats": ["In PBEsol+U, whose gaps are usually too narrow, the least direct gap is only 0.56 eV, so the index and the figures that follow from it may be too large."]}}, "run_times": {"this_calculation": ["Our DFT code, r²SCAN single point, 2 runs (24 atoms, spin-polarised): 10 s (48 k-points) and 39 s (256 k-points) on 16 vCPUs (AMD EPYC).", "Our DFT code, r²SCAN relaxation, 5 runs (24 atoms, spin-polarised): from 52 s (256 k-points, 2 steps) to 2.3 min (128 k-points, 14 steps) on 16 vCPUs, summing to 7.3 min.", "Our DFT code, PBEsol+U single point, 3 runs: from 12 s (12 atoms, 392 k-points) to 21 s (24 atoms, 48 k-points, spin-polarised) on 4 vCPUs (AMD EPYC), summing to 53 s.", "Our DFT code, PBEsol+U single point (24 atoms, 192 k-points): 13 s on 16 vCPUs (AMD EPYC).", "Our DFT code, PBEsol+U search for the lowest filling of the orbitals (24 atoms, 18 k-points, spin-polarised, light settings): 69 s on 4 vCPUs (AMD EPYC).", "Our DFT code, PBEsol+U relaxation, 3 runs (24 atoms): from 10 s (192 k-points, 2 steps) to 4.1 min (108 k-points, spin-polarised, 18 steps) on 16 vCPUs, summing to 6.4 min.", "Our DFT code, PBEsol+U single point with band energies, 2 runs (12 atoms, 392 k-points): 7 s (bands at 40 k-points) and 8 s (bands at 576 k-points) on 16 vCPUs (AMD EPYC).", "Our DFT code, PBEsol+U single point with band energies (12 atoms, 392 k-points, bands at 15 k-points): 10 s on 4 vCPUs (AMD EPYC).", "Our DFT code, PBEsol+U DFPT Γ-point phonons, permittivity and Born charges with their ground state (12 atoms, 392 k-points, 8×8×8 k-mesh for the field's response in a reduced basis, 960-point k-mesh for the sum of the electric susceptibility): 5.2 min on 16 vCPUs (AMD EPYC).", "Together these used 5.5 vCPU-hours."]}}